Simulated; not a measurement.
{"formula": "Li2PbPuCl8", "space_group": "P-1", "property": "magnetic ground state among collinear orders", "method": {"name": "r²SCAN+U (U = 1 eV on Pu)", "program": "dft", "known_error": "Our tests don't give its error for the magnetic order of a compound of Np or Pu, and it can choose the wrong order, or give one to a crystal that really has none."}, "notes": ["The moments are spins alone, and a site's is that within a sphere whose radius is about 0.4 of its atom's shortest bond.", "The values with spin–orbit coupling rest on a further run, with no atom moved and the spins started along c. All the others leave it out. A small change in an actinide's spin doesn't show that the coupling matters little.", "The moments on plutonium are the spins alone, without the orbital moment, which opposes the spin and is usually as large or larger. The real moments on plutonium, and their order, may be quite different, or they may vanish."], "caution": "Some of these results are doubtful; see the notes after them.", "values": {"magnetic_order": "ferromagnetic", "kind_of_order_is_decided_in_this_method": false, "net_moment_μB_per_formula_unit": 4.0, "magnetisation_T": 0.14, "site_moments_μB": {"Pu": 3.86}, "with_spin_orbit": {"sizes_of_spin_moments_μB": {"Pu": 3.67}, "net_spin_moment_μB_per_formula_unit": 3.85}, "without_it_on_the_same_k_points": {"sizes_of_spin_moments_μB": {"Pu": 3.86}, "net_spin_moment_μB_per_formula_unit": 4.0}, "list_of_orders": [{"order": "spins opposed in none of the Pu–Pu pairs at 6.42 Å, none at 6.66 Å and all at 8.59 Å", "energy_meV_per_magnetic_atom": -0.6}, {"order": "spins opposed in all of the Pu–Pu pairs at 6.42 Å, none at 6.66 Å and all at 8.59 Å", "energy_meV_per_magnetic_atom": -0.6}, {"order": "spins opposed in all of the Pu–Pu pairs at 6.42 Å, all at 6.66 Å and none at 8.59 Å", "energy_meV_per_magnetic_atom": -0.6}, {"order": "spins opposed in none of the Pu–Pu pairs at 6.42 Å, all at 6.66 Å and none at 8.59 Å", "energy_meV_per_magnetic_atom": -0.4}, {"order": "parallel spins", "energy_meV_per_magnetic_atom": 0}]}, "structure": {"cell": {"a": 6.415, "b": 6.656, "c": 8.59, "alpha": 72.09, "beta": 89.29, "gamma": 79.52}, "sites": [["Li", "2i", 0.4586, 0.36, 0.1735], ["Pb", "1a", 0, 0, 0], ["Pu", "1b", 0, 0, 0.5], ["Cl", "2i", 0.1211, 0.2223, 0.672], ["Cl", "2i", 0.1103, 0.2469, 0.2129], ["Cl", "2i", 0.3681, 0.7536, 0.5625], ["Cl", "2i", 0.4074, 0.7329, 0.0545]], "relaxed_in": "r²SCAN+U (U = 1 eV on Pu)", "starting_structure": "a calculated one from the Alexandria database"}, "ground_state": {"method": "r²SCAN+U", "program": "dft", "energy_above_hull_meV_per_atom": 30}, "notes_on_the_results": {"notes": ["By their coarse meshes of k-points, the list's energies can be several meV off.", "The lowest orders that were compared lie within 1 meV per magnetic atom of each other, so in this method the crystal would order only below about 10 K, if at all, unless other pairs of spins couple more strongly.", "The magnetic order is undecided, since the lowest states are too close to rank with confidence. One of them has opposed spins and no net moment, and the values are for another.", "This is the lowest state found from eight collinear starts. The list's distances and energies, per Pu, are from rougher runs with fewer k-points, on the structure relaxed from parallel spins. With the full k-points, and relaxed only where that promised a gain, the best other state lies 0.1 meV per Pu higher. The gap depends on the order: in r²SCAN+U and on the same k-points, another state, with opposed spins and no net moment, has a gap that is 0.07 eV wider. The list leaves out further states, from −0.3 up.", "The electrons with a U may settle in several states, and this is the lowest that a search found in this cell."]}}